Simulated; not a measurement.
{"formula": "Cs2HgTl2Te2", "space_group": "C2/m", "property": "refractive index and optical absorption", "method": {"name": "r²SCAN+rVV10 by independent particles, moved to HSE06's gap, without excitons, local fields, phonons or spin–orbit coupling", "program": "dft", "known_error": "In our tests on 54 crystals with direct gaps over 1.2 eV, it missed the refractive index measured below the gap by 3% on average, while Abbe numbers were about a quarter too high, and absorption near the edge was often only half the measured."}, "notes": ["If p, d or f levels of Hg, Tl and Te form a band edge, spin–orbit coupling mixes them, which can shrink the spread between polarisations.", "Coordinates of k are in the reciprocal axes of the conventional cell.", "The remaining notes are on the crystal's structure and ground state.", "Without spin–orbit coupling, a narrow gap in r²SCAN+rVV10 of a compound of Sb, Te, Hg or Tl can be too wide as well as too narrow."], "caution": "Some of these results are doubtful; see the notes after them.", "values": {"refractive_index_at_long_wavelengths": 2.84, "electronic_permittivity": 8.15, "refractive_index_at_589_nm": 3.76, "refractive_index_at_589_nm_by_polarisation": {"at 8° from c": 3.22, "along b": 3.51, "nearly perpendicular to the bc plane": 4.52}, "birefringence_at_long_wavelengths": 0.58, "birefringence_at_589_nm": 1.299, "abbe_number": null, "onset_of_direct_absorption_at_1_per_μm_eV": 1.47, "onset_above_band_gap_eV": 0.52, "onset_of_direct_absorption_at_10_per_μm_eV": 1.99, "direct_absorption_at_589_nm_per_μm": 18, "efficiency_of_an_ideal_solar_cell_0.5_μm_thick_by_direct_absorption_percent": 17.9}, "structure": {"cell": {"a": 16.149, "b": 4.673, "c": 8.637, "beta": 115.36}, "sites": [["Cs", "4i", 0.4185, 0, 0.6276], ["Hg", "2a", 0, 0, 0], ["Tl", "4i", 0.2196, 0, 0.1628], ["Te", "4i", 0.136, 0, 0.7602]], "relaxed_in": "r²SCAN+rVV10", "starting_structure": "a calculated one from the Alexandria database"}, "ground_state": {"method": "r²SCAN+rVV10", "program": "dft", "energy_above_hull_meV_per_atom": 100, "magnetic_order": "none"}, "notes_on_the_results": {"notes": ["Every transition is moved up by 0.16 eV, which makes the least direct gap 1.46 eV, as in HSE06. The band gap in HSE06 is 0.95 eV, and without phonons nothing is absorbed between the two.", "The transition across r²SCAN+rVV10's least direct gap, at a point near k = (0.04, 0, 0.25), is allowed: its Kane energy 2|p|²/m is 1.74 eV, as a mean over polarisations.", "Some polarisation reaches 1 per μm at 1.46 eV, and at 1.76 eV all of them do, a spread of 0.30 eV. The first polarisation lies at 5° from a and the last along b, 90° apart.", "Up to 8 eV, the mean ε₂, smoothed by 0.1 eV, has peaks of 7.7 at 2.2 eV and 11 at 3.7 eV.", "Light of 589 nm lies above the direct gap, so the index there is the real part of a complex one, which we haven't tested and which can change fast with the wavelength. The mean index doesn't rise from 656 nm to 486, where it is 3.47 and 3.04, so it has no Abbe number.", "The mean indices, the absorption, its onsets and the efficiency are from n and k averaged over the three principal polarisations, whose permittivities are the eigenvalues of the complex tensor. The electronic permittivity is the mean of those eigenvalues in the static limit, and so needn't be the mean index squared. At 589 nm the three polarisations have indices of 3.24, 3.51 and 4.52, and coefficients 4πk/λ of 4.5, 9.1 and 42 per μm. The principal polarisations aren't all linear here, so their indices differ from those of linear ones, which give the birefringence. The onsets that are given for single polarisations are for linear ones, which needn't be these. Where the polarisations differ much, a real film or powder can be far from their mean, depending on its grains' size and orientation.", "Sunlight (AM1.5G) offers 51.0 mA/cm² above the band gap of 0.95 eV, of which a film 500 nm thick on a mirror, with no reflection at its front, absorbs 30.0 by direct transitions. With only the radiative loss of a perfect absorber with that gap, a film's efficiency would be 17.9%. With so indirect a gap a real film also absorbs with a phonon's help, as silicon does, and could be far more efficient.", "Spin–orbit coupling, which is left out, narrows the least direct gap by 0.15 eV, and may move the onsets by as much.", "The onsets share the error of HSE06's gap. In our tests on 27 semiconductors to which it gave under 1 eV, HSE06 missed the measured gap by 0.2 eV on average."]}, "run_times": {"this_property": ["HSE06 single point with band energies (7 atoms, 72 k-points, bands at 9 k-points): 33 s on 16 vCPUs (Intel Xeon).", "r²SCAN+rVV10 single point with independent-particle optics (7 atoms, 108 k-points, 98 bands, k·p interpolation between the k-points): 78 s on 4 vCPUs (Intel Xeon).", "r²SCAN+rVV10 single point with independent-particle optics (7 atoms, 108 k-points, 1 k-point for the optics, 14 empty bands): 42 s on 4 vCPUs (Intel Xeon).", "Together these used 17 vCPU-minutes."]}}